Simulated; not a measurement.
{"material": "I4₁/amd HfSiO₄(101) on Fm-3m CoSi₂(110)", "what": "A dielectric film's permittivity, and the inverse capacitance of its ideal interface, calculated in r²SCAN+rVV10", "check_against_measurements": "The interface capacitance from this method failed its check against measurements, so it is only an ideal, abrupt interface's and shouldn't be taken for a real device's. On six measured capacitors it did worse than guessing, being about 60 m²/F too low for two of amorphous Al₂O₃, for which sapphire stood in, and from 7 too low to 9 too high for the others. The permittivities were far better than guessing, but also missed the bars that were set beforehand: the static one through a few crystals with soft modes, and the electronic one narrowly.", "cell": {"method": "Both lattices are from r²SCAN+rVV10 in VASP, and the electrode is strained to fit the film. This is the pair's smallest fit, whose faces needn't be those that would grow. The learned potential PET-MAD, with D3's dispersion, relaxed 32 placings and chose the endings and how the two lie. r²SCAN+rVV10 in our DFT code then relaxed the stack to 0.01 eV/Å, within any symmetry that it nearly had, and with the electrode's last 3 Å held where that potential left it. The DFT runs have no spin. It wasn't searched for unstable modes, and nothing tests whether the two would react.", "film": {"bulk_lattice_lengths_A": [6.557, 6.557, 5.963], "atoms": 120, "thickness_between_outer_atoms_A": 21.0, "plane_at_the_interface_before_relaxing": "4 O and 2 Hf"}, "electrode": {"bulk_lattice_lengths_A": [5.308, 5.308, 5.308], "atoms": 54, "thickness_between_outer_atoms_A": 9.7, "plane_at_the_interface_before_relaxing": "3 Co and 6 Si", "strain_in_the_plane": "+0.9% and −3.6%"}, "shortest_distance_across": "1.84 Å, from the electrode's Si to the film's O"}, "definitions": "The permittivity is along the film's normal. For a film of thickness t, 1/C per area is t/(ε ε₀) plus this one interface's inverse capacitance, and a capacitor's other interface adds its own. t counts from where the film would begin if all its atoms had the density of its middle, and each Å by which that plane is moved into the film adds 11.29/ε m²/F. A negative value only means that the film acts thinner than t. The added oxide thickness is the same quantity in Å of SiO₂. The electrode's imperfect screening is included. A small part of that, the Fermi level's rise within its bands, was worked out from its levels outside the program. Here t counts from 1.27 Å above the electrode's highest atom. Our DFT code's own output counts t from the input's dielectric_boundary, midway between the two sides, and lacks that small part, so it prints another value.", "with_relaxed_ions": {"method": "r²SCAN+rVV10, on 4×3 k-points with 0.15 eV of Gaussian smearing. A charged sheet over the film draws in 3×10¹² electrons per cm², and the values come from a straight line through the potential's change in the film. The ions relax in its field, at 0 K, with the film free along its normal and in shear but clamped in its plane. Constant forces cancel those that the first relaxation left.", "program": "Our DFT code (PAW, 500 eV)", "known_error": "The permittivity was a median of 4% from measurements at room temperature, on 39 crystals, but four of the five measured above 30 came out 18 to 110% too high. The inverse capacitance failed its check, and in trials on about 40 stacks a thicker film, a tighter relaxation or an electrode's finer k-mesh moved it by up to 0.8 m²/F, but for one that then fell into another structure.", "errors_from_the_lines_bend_and_any_leak_alone": {"permittivity": 0.03, "inverse_capacitance_m2_per_F": 0.03}, "static_permittivity": 11.6, "inverse_interface_capacitance_m2_per_F": 1.3, "added_oxide_thickness_A": 0.5}, "with_frozen_ions": {"method": "r²SCAN+rVV10, on 4×3 k-points with 0.15 eV of Gaussian smearing. A charged sheet over the film draws in 3×10¹² electrons per cm², and the values come from a straight line through the potential's change in the film. The ions are frozen.", "program": "Our DFT code (PAW, 500 eV)", "known_error": "The permittivity was 5% too high on average, against 36 measured crystals. This inverse capacitance wasn't compared with measurements. A k-mesh twice as fine moved it by up to 0.3 m²/F on ten electrodes. VASP repeated it within 0.5 on five of the six stacks that had a value in both codes.", "errors_from_the_lines_bend_and_any_leak_alone": {"permittivity": 0.002, "inverse_capacitance_m2_per_F": 0.02}, "electronic_permittivity": 3.77, "inverse_interface_capacitance_m2_per_F": 1.6, "added_oxide_thickness_A": 0.6}, "bulk_crystal": {"method": "The dielectric response of the film's bulk crystal in r²SCAN+rVV10, along the film's normal, at 0 K and in a fixed cell", "program": "our DFT code", "known_error": "Against measurements, the electronic value was 5% too high on average (41 crystals). The static one was a median of 5% off (43), but up to 60% too high where a mode is soft, and over three times too high in rutile.", "pressure_at_this_lattice_GPa": 0.7, "static_permittivity": 11.4, "electronic_permittivity": 3.77}, "structure": {"about": "As relaxed above. The first 120 atoms are the film's.", "cell_in_the_plane_A": [[-3.9, 5.271], [-7.125, -5.271]], "symbols": "Hf O O O O Si Si O O O O Hf Hf O O O O Si Si O O O O Hf Hf O O O O Si Si O O O O Hf Hf O O O O Si Si O O O O Hf Hf O O O O Si Si O O O O Hf Hf O O O O Si Si O O O O Hf Hf O O O O Si Si O O O O Hf Hf O O O O Si Si O O O O Hf Hf O O O O Si Si O O O O Hf Hf O O O O Si Si O O O O Hf Co Si Si Co Si Si Co Si Si Co Si Si Co Si Si Co Si Si Co Si Si Co Si Si Co Si Si Co Si Si Co Si Si Co Si Si Co Si Si Co Si Si Co Si Si Co Si Si Co Si Si Co Si Si", "positions_A": "-8.28 -2.05 38.18; -9.66 -0.61 38.35; -7.31 -3.79 38.35; -2.78 2.02 37.88; -6.72 -0.90 37.53; -5.38 0.09 37.60; -2.70 2.07 36.30; -8.49 -2.21 36.16; -5.25 0.19 35.93; -3.97 2.65 35.49; -2.52 0.69 35.49; -6.97 -1.08 35.20; -4.27 0.91 34.13; -7.31 -2.85 33.78; -8.76 -0.90 33.78; -5.99 -0.36 33.53; -2.81 1.99 33.04; -8.63 -2.31 33.01; -5.87 -0.27 31.90; -4.57 0.69 31.88; -8.50 -2.21 31.39; -1.67 0.27 31.12; -4.13 3.59 31.12; -3.12 1.77 30.81; -7.49 -1.47 29.70; -3.43 0.03 29.39; -4.87 1.98 29.39; -2.11 2.51 29.10; -6.03 -0.39 28.62; -4.73 0.57 28.59; -9.10 -2.66 27.49; -7.80 -1.69 27.46; -4.59 0.68 26.98; -3.27 3.16 26.69; -1.83 1.21 26.69; -6.34 -0.62 26.38; -3.57 1.42 25.28; -6.65 -2.34 24.96; -8.09 -0.40 24.93; -5.30 0.11 24.69; -2.13 2.50 24.19; -7.95 -1.81 24.15; -5.18 0.22 23.08; -3.87 1.18 23.04; -7.82 -1.74 22.52; -1.02 0.76 22.29; -3.45 4.09 22.32; -2.44 2.28 21.93; -6.79 -0.97 20.86; -2.74 0.55 20.51; -4.15 2.53 20.60; -8.63 -2.25 20.08; -5.38 0.25 19.93; -4.04 1.16 19.75; -8.29 -2.16 18.49; -7.07 -1.11 18.61; -4.01 1.34 18.15; -9.45 -1.64 17.37; -7.86 -3.54 17.77; -5.58 0.03 17.77; -6.67 3.22 38.18; -4.14 -0.61 38.35; -5.69 1.48 38.35; -8.29 2.02 37.88; -1.21 -0.90 37.53; -10.90 0.09 37.60; -4.32 -3.20 36.30; -2.98 -2.21 36.16; -6.86 -5.08 35.93; -5.58 -2.62 35.49; -8.03 0.69 35.49; -1.46 -1.08 35.20; -5.89 -4.36 34.13; -5.70 2.42 33.78; -3.25 -0.90 33.78; -0.48 -0.36 33.53; -8.32 1.99 33.04; -3.12 -2.31 33.01; -4.26 5.00 31.91; -6.19 -4.58 31.88; -2.99 -2.22 31.39; -7.18 0.27 31.12; -5.74 -1.68 31.12; -4.73 -3.51 30.81; -1.98 -1.47 29.70; -8.94 0.03 29.39; -6.48 -3.29 29.39; -3.73 -2.77 29.10; -4.42 4.88 28.62; -6.34 -4.70 28.60; -3.59 -2.67 27.49; -2.29 -1.70 27.47; -6.20 -4.60 26.99; -4.90 -2.12 26.70; -7.35 1.20 26.69; -0.83 -0.62 26.39; -5.21 -3.85 25.28; -5.04 2.90 24.98; -2.58 -0.41 24.98; -6.96 -5.14 24.70; -7.66 2.49 24.22; -2.45 -1.82 24.20; -6.83 -5.04 23.09; -5.54 -4.06 23.06; -2.32 -1.72 22.59; -6.51 0.76 22.34; -5.06 -1.19 22.27; -7.95 2.24 21.98; -1.35 -0.99 20.91; -8.27 0.49 20.67; -5.80 -2.81 20.51; -6.91 2.94 20.26; -10.88 0.08 19.89; -9.52 1.01 19.80; -2.96 -2.15 18.63; -5.47 4.04 18.65; -9.33 0.84 18.23; -4.22 -1.37 18.07; -6.74 1.76 17.77; -11.06 -0.17 17.77; -1.77 -0.78 6.00; -7.08 -4.71 6.06; -3.81 3.15 6.06; -3.72 1.85 7.94; -5.58 3.21 7.87; -1.85 0.50 7.87; -1.74 -0.74 9.78; -7.07 -4.66 9.88; -3.81 3.15 9.82; -3.75 1.87 11.73; -5.61 3.19 11.66; -1.84 0.56 11.67; -1.86 -0.77 13.50; -7.20 -4.71 13.70; -3.91 3.12 13.64; -3.99 1.76 15.55; -5.64 3.38 15.45; -2.03 0.47 15.43; -5.45 -0.78 6.00; -3.63 0.56 6.06; -3.59 -2.12 6.06; -7.39 1.85 7.94; -5.36 -2.07 7.87; -5.53 0.50 7.87; -5.41 -0.80 9.73; -3.62 0.56 9.82; -3.52 -2.13 9.79; -7.38 1.77 11.71; -5.27 -2.15 11.51; -5.52 0.45 11.65; -5.55 -1.03 13.40; -3.74 0.49 13.52; -3.59 -2.24 13.64; -7.22 1.72 15.67; -5.39 -2.13 15.50; -5.57 0.23 15.17; -9.12 -0.78 6.00; -7.31 0.56 6.06; -7.26 -2.12 6.06; -7.17 -3.42 7.94; -9.03 -2.07 7.87; -9.20 0.50 7.87; -9.13 -0.76 9.85; -7.28 0.53 9.78; -7.27 -2.11 9.84; -7.15 -3.30 11.87; -9.08 -2.05 11.78; -9.25 0.49 11.79; -9.21 -0.80 13.80; -7.36 0.49 13.58; -7.41 -2.20 13.86; -7.30 -3.51 15.74; -9.27 -2.19 15.63; -9.21 0.67 15.45"}, "run_times": ["structure search with the learned potential PET-MAD and D3 (174 atoms): 521 s on 16 vCPUs (Intel Xeon).", "r²SCAN+rVV10 relaxation of the stack in our DFT code (174 atoms): 593 s on 32 vCPUs (AMD EPYC).", "r²SCAN+rVV10 gating of the stack with frozen ions in our DFT code (174 atoms): 827 s on 16 vCPUs (AMD EPYC).", "r²SCAN+rVV10 gating of the stack with relaxed ions in our DFT code (174 atoms): 1,766 s on 32 vCPUs (AMD EPYC).", "r²SCAN+rVV10 dielectric response of the bulk crystal in our DFT code (12 atoms): 65 s on 16 vCPUs (AMD EPYC)."]}